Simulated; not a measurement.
{"formula": "Cs3K2OsO6", "space_group": "C2/m", "property": "Bader charges", "method": {"name": "r²SCAN, with Bader's analysis of the density", "program": "our DFT code", "known_error": "In our tests on over 100 crystals, our DFT code's and VASP's mean charges of an element differed by 0.01 e in the median, and by about 0.3 e at most, in perchlorates, where our DFT code's match a calculation with all the electrons."}, "notes": ["A Bader charge is not an oxidation state: in a salt it's usually smaller, and in an alloy it also counts how the atoms share the space.", "Our own script averages the atoms' charges, and gives any maximum of the density on a bond between two like atoms of a non-metal or metalloid to those atoms.", "Electrons between the atoms, as in an electride, count as an atom's unless the density has a maximum there.", "The values leave out spin–orbit coupling.", "The remaining notes are on the crystal's structure and ground state.", "Without a U, r²SCAN can turn an insulating oxide or halide with moments into a metal.", "The magnetic orders were compared without spin–orbit coupling, which is strong on Os, and can change which is lowest.", "r²SCAN can give a metal moments that are too large, or that the real one lacks, and can choose the wrong order."], "caution": "The crystal's structure or ground state is in some doubt; see the notes after the results.", "values": {"mean_charges_e": {"Cs": 0.82, "K": 0.84, "Os": 2.71, "O": -1.15}, "mean_basin_volumes_Å3": {"Cs": 31.4, "K": 19.3, "Os": 9.8, "O": 15.2}}, "structure": {"cell": {"a": 6.53, "b": 11.301, "c": 6.679, "beta": 108.57}, "sites": [["Cs", "2a", 0, 0, 0], ["Cs", "4g", 0, 0.3295, 0], ["K", "4h", 0, 0.1659, 0.5], ["Os", "2d", 0, 0.5, 0.5], ["O", "4i", 0.3202, 0, 0.6809], ["O", "8j", 0.1773, 0.3804, 0.668]], "relaxed_in": "r²SCAN", "starting_structure": "a calculated one from the Alexandria database"}, "ground_state": {"method": "r²SCAN", "program": "our DFT code", "energy_above_hull_meV_per_atom": 12, "magnetic_order": "ferromagnetic", "kind_of_order_is_decided_in_this_method": false}, "notes_on_the_results": {"notes": ["The remaining notes are on the crystal's structure and ground state.", "The magnetic order is undecided, since the lowest states are too close to rank with confidence.", "Spin–orbit coupling takes the ground state's density of states at the Fermi level from 0.28 to 0.34 per eV per atom."]}, "run_times": {"this_property": ["Our DFT code, r²SCAN single point with Bader charges (12 atoms, 8×8×8 k-mesh, spin-polarised): 1.8 min on 16 vCPUs (Intel Xeon)."]}}